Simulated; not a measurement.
{"formula": "Ba3Cr2O8", "space_group": "R-3m", "property": "relaxed structure and ground state", "method": {"name": "HSEsol", "program": "dft", "in_general": "The crystal is relaxed with density functional theory in a plane-wave PAW code, using HSEsol, a hybrid of PBEsol with a quarter of exact exchange at short range, with spin. DFT starts from a learned potential's guess (PET-MAD or PET-OMat) where that lies near the starting structure, and from the starting structure too where the guess goes far. A few collinear magnetic orders are tried wherever a moment survives, and the relaxation keeps the starting symmetry unless such an order lowers it. All this is at 0 K, for perfectly ordered crystals, without zero-point energy, spin–orbit coupling, a Hubbard U or long-range dispersion forces. Here r²SCAN relaxes each crystal first and searches its magnetic orders. HSEsol then relaxes it again on a coarser k-mesh, and its energy is corrected to the usual mesh by the change that r²SCAN shows between the two. In HSE06, where we tested it, that leaves an error of about 2 meV per atom in an insulator, and up to 20 in a metal. Where both functionals give a crystal no moments and a gap of over 0.15 eV, and r²SCAN shows that the coarser mesh displaces its structure, that is corrected in the same way.", "caveats": ["HSEsol keeps HSE06's screening length, which HSE06's authors chose partly by its agreement with 13 solids' measured band gaps, and this crystal may have been among them."]}, "caution": "Some of these results are doubtful; see the notes after them.", "structure": {"cell": {"a": 5.68, "c": 21.1}, "sites": [["Ba", "3a", 0, 0, 0], ["Ba", "6c", 0, 0, 0.2057], ["Cr", "6c", 0, 0, 0.4069], ["O", "6c", 0, 0, 0.3284], ["O", "18h", 0.1606, 0.8394, 0.5658]], "relaxed_in": "HSEsol", "starting_structure": "a measured one from the Crystallography Open Database", "before_relaxation": {"space_group": "R-3m", "cell": {"a": 5.745, "c": 21.388}, "sites": [["Ba", "3a", 0, 0, 0], ["Ba", "6c", 0, 0, 0.2059], ["Cr", "6c", 0, 0, 0.407], ["O", "6c", 0, 0, 0.3287], ["O", "18h", 0.1617, 0.8383, 0.5654]]}}, "values": {"volume_Å3_per_atom": 15.12, "density_g_per_cm3": 5.44, "formation_energy_eV_per_atom": -2.543, "band_gap_eV": 2.07, "least_direct_gap_eV": 2.07, "magnetic_order": "antiferromagnetic", "net_spin_moment_μB_per_formula_unit": 0.0, "largest_atomic_spin_moment_μB": 0.74}, "measured": ["Measured at an unlisted temperature: a = 5.745 Å and c = 21.388 Å (Aczel et al., Acta Crystallographica E, 2007; COD 2216715). The relaxed volume is 3.6% smaller. In the measured cell, the relaxed fractional coordinates put every atom within 0.02 Å of its measured place."], "notes_on_the_results": {"notes": ["Relaxed Ba₃Cr₂O₈: space group R-3m, 13 atoms in the primitive cell, 15.12 Å³ per atom, 5.44 g/cm³", "Neighbours: Ba1 has 12 O (6 at 2.72 and 6 at 3.28 Å). Ba2 has 10 O (1 at 2.59, 3 at 2.79 and 6 at 2.90 Å). Cr has 4 O (1 at 1.66 and 3 at 1.68 Å) [CrO₄ tetrahedron]. O1 has 1 Cr at 1.66 Å and 4 Ba (1 at 2.59 and 3 at 3.28 Å). O2 has 1 Cr at 1.68 Å and 4 Ba (1 at 2.72, 1 at 2.79 and 2 at 2.90 Å). The shortest Ba–Cr distance is 3.47 Å, Ba–Ba 3.67 Å and Cr–Cr 3.93 Å.", "Formation energy: −2.543 eV per atom, from bcc Ba (space group Im-3m), antiferromagnetic bcc Cr (space group Im-3m) and O₂ molecules.", "Magnetism: antiferromagnetic, with no net moment. Spins are opposed in all of the Cr–Cr pairs at 3.93 Å and in none at 4.52 Å. The spins form (001) layers 3.1 to 3.9 Å apart, two up and two down. The moments within atomic spheres, whose radii are about 0.4 of each atom's shortest bond and so grow with it, are Cr ±0.74 μB. r²SCAN searched the magnetic orders from 24 collinear starts, and its best with opposed spins was then relaxed in HSEsol, as were parallel spins. In HSEsol it lies 0.7 meV per Cr below them, which is too little to rank them.", "This order shifts atoms by up to 0.05 Å, which is averaged out in the structure above.", "r²SCAN had relaxed the crystal to 15.68 Å³ per atom.", "Band gap (HSEsol): 2.07 eV, direct. That is in the zone of the magnetic cell, which is twice as large as the crystal's primitive cell and folds its bands. On this structure r²SCAN's gap is 0.15 eV, and direct."]}, "run_times": {"this_calculation": ["r²SCAN single point, 17 runs: from 4 s (13 atoms, 108 k-points, light settings) to 43 s (13 atoms, 108 k-points, spin-polarised, light settings) on 4 vCPUs, summing to 5.8 min.", "r²SCAN single point, 22 runs (spin-polarised): from 6 s (13 atoms, 108 k-points, light settings) to 48 s (13 atoms, 486 k-points) on 16 vCPUs, summing to 6.5 min.", "r²SCAN relaxation, 5 runs (13 atoms, spin-polarised): from 42 s (196 k-points, 6 steps) to 3.1 min (100 k-points, 14 steps) on 16 vCPUs, summing to 10 min.", "HSEsol single point, 6 runs (spin-polarised): from 64 s (13 atoms, 50 k-points) to 9.7 min (26 atoms, 25 k-points) on 16 vCPUs (AMD EPYC), summing to 23 min.", "PBEsol+U single point, 9 runs (spin-polarised): from 7 s (13 atoms, 15 k-points) to 36 s (26 atoms, 9 k-points) on 4 vCPUs, summing to 2.4 min.", "PBEsol+U search for the lowest filling of the orbitals, 3 runs (spin-polarised, light settings): from 96 s (13 atoms, 16 k-points) to 1.8 min (13 atoms, 15 k-points) on 4 vCPUs, summing to 5.1 min.", "HSEsol relaxation, 2 runs (spin-polarised, 7 steps): 11 min (13 atoms, 50 k-points) and 42 min (26 atoms, 25 k-points) on 16 vCPUs.", "r²SCAN single point with band energies, 2 runs (26 atoms, 120 k-points, spin-polarised): 49 s (bands at 20 k-points) and 75 s (bands at 102 k-points) on 16 vCPUs (AMD EPYC).", "HSEsol single point with band energies (26 atoms, 30 k-points, bands at 3 k-points, spin-polarised): 6.9 min on 16 vCPUs (AMD EPYC).", "Together these used 28 vCPU-hours."]}}